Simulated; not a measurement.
{"formula": "Ba3As2P", "space_group": "P-62m", "property": "Raman spectrum", "method": {"name": "harmonic modes at Γ, from force constants by displacements in r²SCAN+rVV10, and Born charges and Raman tensors by perturbation theory in r²SCAN, with Placzek's formula for a powder's areas at 532 nm and 300 K, off resonance", "program": "The DFT code, with our own scripts for the modes, their symmetries and their areas", "known_error": "In our tests on 40 insulators, half of 110 measured Raman lines were met within 1.4%, and nine in ten within 7%; the line of largest area was the one that is measured strongest in 8 of 10 crystals (whose spectra we took from memory), and no efficiency was set against a measured one."}, "notes": ["Strongest means of largest area. Widths aren't calculated, and a narrow line may stand taller.", "Only a few kinds of bond are examined in naming a mode's motion, so it may also stretch others.", "Polar modes are given at their transverse frequencies, with only the Raman area that is scattered within about 15 cm⁻¹ of those. Their longitudinal and oblique waves scatter at other frequencies, and are left out of the lines, the total and the shares.", "Stability away from Γ wasn't calculated."], "caution": "Some of these results are doubtful; see the notes after them.", "values": {"lines_allowed_by_symmetry": 15, "strongest_line_cm-1": 218, "strongest_line_percent_of_area": 32, "strongest_line_efficiency_1e-9_per_cm_per_sr": 2400, "total_efficiency_1e-9_per_cm_per_sr": 7400, "lines": [{"frequency_cm-1": 71, "symmetry": "E″", "area_percent_of_strongest": 19, "kinetic_energy_and_motion": "Ba 76%, As 23%"}, {"frequency_cm-1": 76, "symmetry": "E″", "area_percent_of_strongest": 44, "kinetic_energy_and_motion": "Ba 93%"}, {"frequency_cm-1": 81, "symmetry": "E′", "area_percent_of_strongest": 19, "kinetic_energy_and_motion": "Ba 89%"}, {"frequency_cm-1": 83, "symmetry": "A1′", "area_percent_of_strongest": 48, "kinetic_energy_and_motion": "Ba 99%"}, {"frequency_cm-1": 84, "symmetry": "E′", "area_percent_of_strongest": 3, "kinetic_energy_and_motion": "Ba 84%, As 16%"}, {"frequency_cm-1": 92, "symmetry": "E′", "area_percent_of_strongest": 1, "kinetic_energy_and_motion": "Ba 86%"}, {"frequency_cm-1": 109, "symmetry": "E″", "area_percent_of_strongest": 1, "kinetic_energy_and_motion": "As 91%; turns As₂ groups"}, {"frequency_cm-1": 116, "symmetry": "A1′", "area_percent_of_strongest": 3, "kinetic_energy_and_motion": "Ba 100%"}, {"frequency_cm-1": 118, "symmetry": "E″", "area_percent_of_strongest": 1, "kinetic_energy_and_motion": "As 81%, Ba 19%; turns As₂ groups"}, {"frequency_cm-1": 133, "symmetry": "E′", "area_percent_of_strongest": "<1", "kinetic_energy_and_motion": "As 75%, Ba 25%; shifts As₂ groups"}, {"frequency_cm-1": 140, "symmetry": "E′", "area_percent_of_strongest": "<1", "kinetic_energy_and_motion": "As 62%, Ba 38%; shifts As₂ groups"}, {"frequency_cm-1": 151, "symmetry": "E″", "area_percent_of_strongest": 42, "kinetic_energy_and_motion": "P 95%; turns P₂ groups"}, {"frequency_cm-1": 185, "symmetry": "E′", "area_percent_of_strongest": "<1", "kinetic_energy_and_motion": "P 91%; shifts P₂ groups"}, {"frequency_cm-1": 218, "symmetry": "A1′", "area_percent_of_strongest": 100, "kinetic_energy_and_motion": "As 99%; stretches As–As"}, {"frequency_cm-1": 416, "symmetry": "A1′", "area_percent_of_strongest": 24, "kinetic_energy_and_motion": "P 100%; stretches P–P"}], "optical_modes_by_where_symmetry_allows_them": {"Raman": "4A1′ + 5E″", "infrared": "3A2″", "Raman and infrared": "6E′", "neither Raman nor infrared": "A1″ + 3A2′"}, "mean_electronic_permittivity": 7.31}, "structure": {"cell": {"a": 8.61, "c": 6.492}, "sites": [["Ba", "3f", 0.2983, 0, 0], ["Ba", "3g", 0.6453, 0, 0.5], ["As", "4h", "1/3", "2/3", 0.1951], ["P", "2e", 0, 0, 0.3267]], "relaxed_in": "r²SCAN+rVV10", "starting_structure": "a calculated one from the Open Quantum Materials Database"}, "ground_state": {"method": "r²SCAN+rVV10", "program": "dft", "energy_above_hull_meV_per_atom": 9, "magnetic_order": "none"}, "notes_on_the_results": {"notes": ["In the vibration at 218 cm⁻¹, with the largest move of an atom taken as 0.1 Å, the first-order changes of length include +0.20 Å for As–As (2.53 Å long) and −0.06 to +0.04 Å for Ba–As (3.29 to 3.41 Å long, and changing most at 3.41).", "For the three strongest lines, the sites with at least 15% of the kinetic energy are: As (99%) in the A1′ line at 218 cm⁻¹; Ba2 (62%) and Ba1 (37%) in the A1′ line at 83 cm⁻¹; Ba2 (86%) in the E″ line at 76 cm⁻¹. An element's sites are numbered in the structure's order.", "With a least direct gap of only 0.72 eV in r²SCAN+rVV10, the Raman strengths are rough, and in our test a gap of 1.2 eV gave ZnO the wrong strongest line. They grow fast as a gap narrows, so any error in the gap shows in them, and a laser of 2.33 eV that is near the real gap, or above it, gives other strengths, by resonance.", "The remaining notes are on the crystal's structure and ground state.", "At its size, the gap in r²SCAN+rVV10 is typically 20 to 40% too narrow, by our tests, and can be under half the real one."]}, "run_times": {"this_property": ["r²SCAN+rVV10 finite-difference Γ-point phonons with their ground state (12 atoms, 150 k-points): 1.9 min on 16 vCPUs (AMD EPYC).", "r²SCAN DFPT permittivity and Born charges with their ground state (12 atoms, 150 k-points, 288-point k-mesh for the density and further k-points of its own for the field's response): 86 s on 16 vCPUs (AMD EPYC).", "r²SCAN DFPT Raman tensors and χ⁽²⁾ with their ground state (12 atoms, 36 k-points, 490-point k-mesh for the density and further k-points of its own for the field's response): 6.7 min on 16 vCPUs (AMD EPYC).", "Together these used 2.7 vCPU-hours."]}}